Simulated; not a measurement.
{"material": "amorphous Si₁₅Ge₁₂Se₇₃", "nominal_atomic_percent": {"Ge": 12.0, "Se": 73.0, "Si": 15.0}, "how_its_cells_were_made": "A learned potential (a NEP) cooled 6 melts of about 100 atoms (starting temperature 1200 K) at 0.7 K/ps, under 0.3 GPa, and another, PET-MAD, annealed them. VASP, in r²SCAN+rVV10 without spin, then relaxed each glass's atoms and volume at 0 K. The melts were cooled under a load, which was chosen to bring six trial glasses near their measured densities. So fast a quench leaves more disorder than a real glass has, and the composition may really crystallise or unmix.", "cell": "Number 5 of 6. One cell's values scatter about the glass's.", "atoms_in_the_cell": {"Ge": 12, "Se": 73, "Si": 15}, "structure": {"method": "A learned potential's quench, last relaxed in r²SCAN+rVV10 by our DFT code.", "cubic_cell_side_angstrom": 14.514, "positions_angstrom": {"Ge": [[5.38, 13.56, 0.0], [13.74, 14.13, 6.7], [13.22, 5.01, 2.43], [5.33, 6.22, 1.23], [7.15, 0.09, 11.46], [7.02, 11.62, 1.91], [2.35, 1.07, 0.51], [8.4, 3.65, 5.8], [10.7, 2.52, 3.37], [2.62, 4.02, 7.0], [0.54, 7.47, 2.82], [3.33, 13.5, 3.2]], "Se": [[13.67, 6.15, 4.63], [11.72, 14.33, 1.58], [2.16, 11.71, 2.17], [2.64, 7.88, 3.93], [2.49, 6.67, 12.0], [7.79, 1.27, 8.25], [6.64, 0.85, 13.67], [8.34, 9.3, 9.54], [2.9, 2.63, 12.08], [11.47, 1.56, 12.92], [0.83, 5.43, 1.51], [10.65, 0.78, 5.0], [8.12, 12.4, 7.73], [3.1, 13.58, 14.0], [9.1, 12.89, 1.76], [3.37, 13.3, 5.57], [7.06, 2.0, 4.68], [13.52, 9.44, 1.68], [1.31, 9.26, 9.38], [3.03, 10.95, 5.52], [7.59, 6.59, 1.83], [4.02, 2.08, 7.03], [2.6, 1.2, 2.85], [5.79, 8.42, 11.67], [5.65, 9.37, 6.93], [5.87, 12.66, 10.76], [3.99, 8.13, 0.72], [2.75, 10.16, 12.6], [5.7, 5.12, 13.61], [11.96, 7.77, 4.72], [7.25, 6.11, 8.18], [9.41, 2.92, 7.81], [6.13, 9.85, 3.24], [12.18, 11.11, 0.4], [8.84, 8.69, 5.77], [1.6, 4.05, 4.81], [0.46, 12.52, 7.93], [12.01, 10.01, 7.56], [14.12, 1.92, 7.1], [3.32, 3.09, 14.35], [9.35, 13.7, 11.19], [0.12, 1.04, 14.23], [12.86, 2.7, 2.38], [7.86, 8.08, 0.03], [10.71, 0.99, 10.69], [1.14, 10.96, 4.18], [7.29, 3.05, 2.58], [6.68, 5.25, 6.07], [11.56, 11.71, 4.24], [2.98, 0.85, 8.77], [7.62, 12.34, 5.46], [11.46, 6.2, 1.37], [3.67, 6.1, 6.7], [12.75, 11.74, 10.89], [11.06, 6.66, 9.11], [9.8, 9.28, 2.44], [0.04, 7.39, 8.69], [13.88, 8.42, 12.6], [9.15, 1.96, 1.65], [6.12, 11.34, 14.2], [4.44, 4.7, 2.88], [14.14, 4.25, 12.19], [5.91, 13.12, 8.48], [10.51, 8.91, 12.26], [6.64, 2.01, 10.19], [11.62, 13.54, 7.63], [1.36, 4.15, 9.01], [11.86, 3.8, 12.9], [0.04, 0.8, 10.66], [5.69, 13.77, 2.42], [10.13, 4.54, 4.45], [8.53, 5.85, 11.47], [14.15, 14.22, 4.37]], "Si": [[6.97, 6.85, 12.82], [10.77, 11.35, 2.14], [3.91, 8.2, 12.94], [11.77, 8.17, 2.48], [0.65, 2.23, 12.34], [11.97, 13.91, 3.74], [12.54, 8.42, 9.09], [7.56, 8.29, 7.62], [9.6, 7.68, 10.56], [7.09, 10.1, 5.31], [0.96, 1.9, 8.89], [12.46, 9.47, 11.17], [12.87, 11.85, 8.59], [1.38, 8.62, 11.58], [3.11, 5.76, 4.48]]}}, "density": {"method": "The volume that VASP's r²SCAN+rVV10 gave after the learned potential's quench.", "known_error": "It was about 4% under the measured density in 32 chalcogenide glasses and films.", "g_per_cm3": 3.83}, "thermal_conductivity": {"method": "Calculated by the harmonic theory of Allen and Feldman, in r²SCAN+rVV10 without spin, by our plane-wave PAW DFT code. That relaxed the cell's atoms again at its volume, to 0.003 eV/Å, and found its force constants by perturbation theory, at 300 eV and Γ. They were interpolated to 4×4×4 wavevectors, with the long-ranged forces of the Born charges. A mode's diffusivity sums its couplings to the others by the heat flux, and we gave that sum's delta function a Gaussian's standard deviation of 0.44 meV, which is four spacings of the lower half of the modes. The modes have Bose–Einstein statistics, and the structure is frozen at every temperature. Anharmonicity, the long free paths of sound waves, any electrons' heat and a film's interfaces are left out.", "known_error": "It usually reads low, and it failed its check on changes. For about 35 chalcogenide glasses and films at room temperature, it gave a median of about 0.75 of the measured value, and 0.6 to 1.15 for eight in ten. Most bulk selenides read about 0.7, as did Ge₂Sb₂Te₅, the best-measured film, while one laboratory's films and two Te-rich glasses mostly read high. It followed the changes among bulk Ge–Ga–Se glasses, but among like tellurides it did worse than assuming none. Other temperatures are unchecked, and many such glasses soften or crystallise below 600 K.", "at_300_k_w_per_m_k": 0.135, "along_x_y_and_z_at_300_k_w_per_m_k": [0.155, 0.123, 0.126], "by_temperature_w_per_m_k": {"100 K": 0.118, "150 K": 0.126, "200 K": 0.131, "250 K": 0.133, "300 K": 0.135, "400 K": 0.136, "500 K": 0.137, "600 K": 0.138}}, "dielectric_response": {"method": "Perturbation theory in r²SCAN+rVV10 by our DFT code, on one shifted k-point, with the ions' part from the harmonic modes at Γ. One soft mode can dominate that part in a cell.", "known_error": "These weren't checked against measurements, and defect levels in a quenched cell's gap can inflate them. In 99 chalcogenide cells the electronic constant was a median 6% above that of a method in VASP, and the static one 9%.", "electronic_dielectric_constant": 5.82, "static_dielectric_constant": 8.71, "mean_born_charges_e": {"Ge": 2.28, "Se": -0.84, "Si": 2.27}}, "run_times": ["r²SCAN+rVV10 relaxation, perturbation theory with a field and Allen–Feldman sums in our DFT code (100 atoms): 1,012 s on 16 vCPUs (AMD EPYC)."]}